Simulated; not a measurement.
{"defect": "a dangling bond on Si, backed by two Si and one Ge (a centre of the Pb family)", "passivant": "S", "place": "0.9 Å into the Si₀.₇₅Ge₀.₂₅ from interface 1, strained Si₀.₇₅Ge₀.₂₅(001) under SiO₂", "stack": "SiO₂ on strained Si₀.₇₅Ge₀.₂₅(001)", "series": ["one dangling bond's passivants (at H106, a dangling bond on Si, backed by two Si and one Ge (a centre of the Pb family)) in a stack of SiO₂ on strained Si₀.₇₅Ge₀.₂₅(001), by the passivant", "S on the dangling bonds in a stack of SiO₂ on strained Si₀.₇₅Ge₀.₂₅(001)", "S, at the dangling bond that H106 leaves in a stack of SiO₂ on Si(001) (model 3), and in stacks of the same bonding, by the channel's share of Ge"], "model": "The clean cell has 208 atoms and is 10.9 × 10.9 Å in the plane. It repeats 18 Å of Si₀.₇₅Ge₀.₂₅ and 12 Å of amorphous SiO₂, with no vacuum. In the plane the Si₀.₇₅Ge₀.₂₅ has r²SCAN's lattice constant of Si (a = 5.444 Å). The alloy is ordered, but its atoms that bond to the film's anions are all Si, and so are those that bear H. Its band edges are those of a 16-atom cell of another order, which in r²SCAN lay within 0.06 eV (about 10% of the gap) of the mean of six random 64-atom ones. The film is one small, fully bonded network of about 2.2 g/cm³, which stands in for the glass. The channel's atoms with one, two and three bonds to O number 2, 5 and 2 at interface 1, and 2, 5 and 0 at interface 2. The cell has the bonds of a model of SiO₂ on Si(001). That is one of 48 networks that were annealed by switching bonds under a model of springs, with six H atoms on chosen sorts of site. The learned potential PET-MAD relaxed the lowest, and r²SCAN chose among eight for a low energy, a clean gap, a small field in the channel and a usual density. The cell was aged until 47 anneals and pushes with PET-MAD proposed nothing that r²SCAN put 0.01 eV lower. r²SCAN then relaxed its atoms and its period. A real interface has many local structures, and this is only one. The disorder of so small a cell leaves a built-in field of about 0.5 V/nm in the film, in HSE06, which shifts its levels with depth. The alloy's order has two planes of pure Si and two of half Ge in turn, which a trend with depth will follow. The three planes beside interface 2 have no Ge.", "method": "Plane-wave PAW DFT in our DFT code, with waves that fade out about a cutoff of 510 eV and end at 561, the one k-point (¼, ¼, ¼) and 0.01 eV of Gaussian smearing. The meta-GGA r²SCAN and the screened hybrid HSE06 each relaxed all the atoms, at a fixed lattice. The learned potential PET-MAD, which knows no charge, relaxed 10 starts of the bare defect and 42 with the passivant, and proposed their forms. Rough neutral single points, and then the relaxed states' orbitals, suggested which charges could be stable with the Fermi level between about -1.6 and 2.5 eV on HSE06's scale below. No charge past ±4 was tried, nor past ±2 in a cell that differs from the clean one only by an O atom or an added H. r²SCAN relaxed the likeliest forms, and any that were built by rule, with the charge +1, 0 or −1 when bare and +3, +2, +1, 0 or −1 with the passivant. In each charge that the passivated one held, it also relaxed any new form among the lowest two that another learned potential found from those forms and 32 or more distortions. For the passivated defect that search had two rounds, whose starts and forms are counted together, repeats included. The second had more and other distortions, and handed up to twice as many forms to r²SCAN. HSE06 relaxed the lowest of them, and further starts. Each charge's lowest state was then solved again with a free spin and a search for lower electronic states. A charge counts only if it stays at the defect, and its periodic images are removed by this study's own solution of Komsa and Pasquarello's model for layered dielectrics. The single points are only of the charges that HSE06 holds. So small a cell can't show a shallow level. A layer's band edges are calculated apart, in the same functional on a k-mesh, and lined up by the potential at its inner atoms. They are the bulk material's, and lack a thin layer's confinement, though a monolayer's are those of the lone sheet. A crystal's have r²SCAN's shift from spin–orbit coupling, which nothing else has, and a glass's lie in the tails of its bands. No energy has vibrations or temperature.", "known_errors": "Against 10 measured activation energies of H₂'s reaction with dangling bonds and of the H's loss, with zero-point terms, HSE06 was 0.35 eV off on average (16% of their size). That missed our marks, but beat predicting no change between like cases. The others' mean misses were: HISS 0.36 eV (17%), r²SCAN 0.39 eV (18%). At the Si and Ge of a channel, its barriers counted from H₂ in the gas were on average 0.33 eV too low (21%), and its energies to free an H atom 0.48 eV too high (18%). Some of the measured barriers count from H₂ dissolved in the oxide, which could move that first error by 0.1 eV (6%) either way. Those are all in Si, SiGe, SiC or SiO₂, and no other material's, passivant's or step's energy was checked. r²SCAN's anharmonic X–H stretches were on average 2.6% from 12 measured ones, some of them on free surfaces. That failed our check, as it did no better between like cases than predicting no change. Against 10 measured levels of dangling bonds at Si and SiC under SiO₂, HSE06 was 0.58 eV off on average (28% of the gap). That failed our check, as it did no better between like cases than predicting no change. On Si its +1/0 levels were on average 0.31 eV too low (28%), and its 0/−1 levels 0.13 eV too high (12%). On SiC those of a C adatom over a second-layer C, which may not be the measured centre, were 2.01 eV too high (62%). Against 46 measured levels of main-group defects in bulk crystals, placed in the middle of such stacks' channels, HSE06 gave a value for 43, and was 0.13 eV off on average (7% of the gap). That missed our marks, but beat predicting no change between like cases. Against 24 measured levels of transition metals placed likewise, HSE06 was 0.18 eV off on average (13% of the gap). That passed our check. Against 9 measured levels in insulators, which are less surely assigned, HSE06 gave a value for 7, and was 0.54 eV off on average (8% of the insulator's calculated gap), mostly too low. That missed our marks, but beat predicting no change between like cases. Against 36 measured valence offsets at insulators, HSE06 was 0.73 eV off on average (36% of their size), mostly too low. That missed our marks, but beat predicting no change between like cases. HSE06's isotropic hyperfine couplings were a median of 22% from 9 measured ones. That missed our marks, but beat predicting no change between like cases. A 4×4 k-mesh moved r²SCAN's formation energies of seven defects by up to 0.03 eV (about 1%) in a stack on Si that is 12 Å wide, and a Si vacancy's by 0.18 eV (about 5%) in one of 11 Å. The search for forms had one round unless the method says two, and it can miss a lower one, above all in a glass. After one round, a harder search put some charge over 0.1 eV lower in r²SCAN in 18 of 70 random defects, by 0.55 eV on average (19% of those formation energies) and up to 1.3. After two, a third round did so in 8 of 50 others, by 0.47 eV on average (23% of those formation energies) and up to 1.0. A state with fewer than two unpaired electrons had our DFT code's light search for lower electronic states, and its standard one lowered none of 180 such states. In 139 defects, VASP's r²SCAN levels on the same structures differed by 0.02 eV on average (0.8% of the first layer's HSE06 gap). In 73 cases drawn at random, a wider search from another seed found a passivated form over 0.1 eV lower in r²SCAN for 21, by up to 3.44 eV (74% of its binding energy). In 69 cases, VASP's r²SCAN binding energy on the same structures differed by 0.03 eV on average (0.5%).", "notes": ["The stack was built round an H atom at this site, so a larger passivant may have less room than one that was there as the insulator grew.", "In each charge the search preferred forms in which the passivant stays as a cap on that atom. One with other bonds can be lower.", "In HSE06 the passivant isn't only a cap, as it also bonds to other atoms: in charge +1, Si105. Such a charge's energies aren't those of one bond.", "Where a charge has rebonded, that goes into its binding and reaction energies too.", "Bare: At a level outside the gap of Si₀.₇₅Ge₀.₂₅, one of the two charges would in time give its carrier to those bands. It stays at the defect here, since this thin cell's gap is wider or its own atoms hold it.", "With the passivant: In HSE06's charge +1 every held start rebonded, so that the defect left the site at which it was made, or spread into the glass. A level to a charge that stayed includes that rearrangement, which needn't be undone when the carrier returns."], "conventions": "Edges, levels and orbitals count from each functional's own valence edge of Si₀.₇₅Ge₀.₂₅, where that layer comes nearest to the bare defect. A built-in field makes that edge vary with depth, which moves any energy that changes the charge. A binding energy is what it takes to remove the passivant, and a reaction energy is negative where passivation gives energy off. A solid element has its r²SCAN structure, a dense k-mesh, and no spin unless it's Cr, Mn, Fe, Co or Ni. An energy at an edge or at mid-gap has the Fermi level there in Si₀.₇₅Ge₀.₂₅, and each defect in its lowest held charge. Atoms keep their numbers in the clean stack, added ones follow those, and z runs across the layers. Each near atom is at its periodic image nearest the defect, so a bond may cross the cell's edge. An IAO charge is an atom's charge in our DFT code's intrinsic atomic orbitals.", "band_edges_eV": {"HSE06": {"Si₀.₇₅Ge₀.₂₅": {"valence": 0.0, "conduction": 0.91}, "amorphous SiO₂": {"valence": -3.75, "conduction": 3.73}}, "HISS": {"Si₀.₇₅Ge₀.₂₅": {"valence": 0.0, "conduction": 1.17}, "amorphous SiO₂": {"valence": -4.27, "conduction": 4.28}}, "TASK": {"Si₀.₇₅Ge₀.₂₅": {"valence": 0.0, "conduction": 0.84}, "amorphous SiO₂": {"valence": -3.57, "conduction": 4.93}}, "r²SCAN": {"Si₀.₇₅Ge₀.₂₅": {"valence": 0.0, "conduction": 0.57}, "amorphous SiO₂": {"valence": -3.15, "conduction": 3.22}}, "G₀W₀ from HSE06, in the bulk crystal, on HSE06's scale, with no like correction to the defect's levels": {"known_error": "G₀W₀'s edges aren't shown to be better than the hybrids'. It has no vertex terms or vibrations, its gap of Si is 1.41 eV, or 26% over the 1.12 measured at room temperature, and a start from r²SCAN made seven crystals' gaps 6 to 15% narrower.", "Si₀.₇₅Ge₀.₂₅": {"valence": -0.55, "conduction": 0.63}}}, "binding_energy_eV": {"against a free S atom": {"with both in charge +1": {"HSE06": 3.61, "HISS": 3.56, "r²SCAN": 3.67}, "with both in charge 0": {"HSE06": 3.25, "HISS": 3.17, "r²SCAN": 3.55}, "with both in charge −1": {"HSE06": 3.66, "HISS": 3.74, "r²SCAN": 3.96}, "at the valence edge": {"HSE06": 3.4, "HISS": 3.41, "r²SCAN": 3.62}, "at mid-gap": {"HSE06": 3.56, "HISS": 3.43, "r²SCAN": 3.91}, "at the conduction edge": {"HSE06": 3.66, "HISS": 3.74, "r²SCAN": 3.96}}}, "reaction_energy_at_mid-gap_eV": {"exchanging atoms with orthorhombic S₈": {"HSE06": -0.71, "HISS": -0.74, "r²SCAN": -0.96}, "from H₂S, giving off H₂": {"HSE06": -0.29, "HISS": -0.25, "r²SCAN": -0.68}}, "effect on the gap of Si₀.₇₅Ge₀.₂₅": {"bare, it has a deep level in the gap; with the passivant, it has a deep level in the gap, with a charge that has rebonded": ["HSE06", "HISS"], "bare, it has a deep level in the gap; with the passivant, it has the charge −1 across the gap, as a fixed charge or an ionised acceptor": ["TASK", "r²SCAN"]}, "lowest_held_charges_as_the_Fermi_level_rises_through_that_gap": {"bare": {"HSE06": ["0", "−1"], "HISS": ["0", "−1"], "TASK": ["0", "−1"], "r²SCAN": ["0", "−1"]}, "passivated": {"HSE06": ["+1", "0", "−1"], "HISS": ["+1", "0", "−1"], "TASK": ["−1"], "r²SCAN": ["−1"]}}, "charge_transition_levels_eV": {"bare": {"+1/0": {"HSE06": -0.21, "HISS": -0.15, "TASK": -0.48, "r²SCAN": -0.28}, "0/−1": {"HSE06": 0.56, "HISS": 0.89, "TASK": 0.33, "r²SCAN": 0.33}}, "passivated": {"+1/0": {"HSE06": 0.15, "HISS": 0.25, "TASK": -0.31, "r²SCAN": -0.17}, "0/−1": {"HSE06": 0.15, "HISS": 0.32, "TASK": -0.11, "r²SCAN": -0.07}}}, "agreement_of_the_functionals": {"spread_of_the_binding_energy_at_mid-gap": "0.48 eV, or 13% of HSE06's binding energy", "all_give_the_reaction_with_the_elements_one_sign": true}, "bare_at_mid-gap_in_HSE06": [{"charge": "0", "net_spin_moment_mu_B": 1, "atoms": [{"atom": "Si100", "bonds_angstrom": {"Si105": 2.298, "Si92": 2.308, "Ge93": 2.385}, "bond_angles_degrees": [100.2, 113.1, 114.7], "iao_charge": -0.05, "iao_charge_in_the_clean_stack": 0.06}], "largest_move_of_a_host_atom_angstrom": {"within 5 Å": 0.05, "beyond": 0.02}, "hirshfeld_spins": {"Si100": 0.57}, "hyperfine_couplings_MHz": [{"atom": "Si100", "isotope": "Si-29", "isotropic": -293.4, "principal_values": [-430.7, -225.6, -224.0]}, {"atom": "Si84", "isotope": "Si-29", "isotropic": -26.8, "principal_values": [-37.5, -21.8, -21.2]}, {"atom": "Si105", "isotope": "Si-29", "isotropic": 18.1, "principal_values": [7.5, 22.1, 24.6]}, {"atom": "Ge103", "isotope": "Ge-73", "isotropic": -15.3, "principal_values": [-20.8, -12.8, -12.3]}], "localised_orbitals": [{"eV": 0.99, "spin": "down", "filling": 0.0, "share_on_the_near_atoms": 0.78, "largest_shares": {"Si100": 0.43}}], "included_correction_for_periodic_images_eV": 0.0}], "passivated_in_HSE06": [{"charge": "+1", "net_spin_moment_mu_B": 0, "atoms": [{"atom": "S209", "bonds_angstrom": {"Si100": 2.082, "Si105": 2.18}, "bond_angles_degrees": [79.0], "iao_charge": -0.31}, {"atom": "Si100", "bonds_angstrom": {"S209": 2.082, "Si92": 2.285, "Ge93": 2.347}, "bond_angles_degrees": [107.6, 124.2, 127.4], "iao_charge": 0.46, "iao_charge_in_the_clean_stack": 0.06}, {"atom": "Si105", "bonds_angstrom": {"O200": 1.627, "O174": 1.63, "S209": 2.18, "Ge103": 2.472}, "bond_angles_degrees": [96.2, 101.2, 104.2, 109.4, 111.4, 132.9], "iao_charge": 1.16, "iao_charge_in_the_clean_stack": 1.06}], "new_bonds_angstrom": {"Si100–S209": 2.08, "Si105–S209": 2.18}, "broken_bonds_angstrom": {"Si100–Si105": 2.71}, "largest_move_of_a_host_atom_angstrom": {"within 5 Å": 0.4, "beyond": 0.35}, "localised_orbitals": [{"eV": 0.32, "spin": "both", "filling": 0.0, "share_on_the_near_atoms": 0.77, "largest_shares": {"Si100": 0.38, "S209": 0.07}}], "included_correction_for_periodic_images_eV": 0.02}, {"charge": "0", "net_spin_moment_mu_B": 1, "atoms": [{"atom": "S209", "bonds_angstrom": {"Si100": 2.033}, "iao_charge": -0.36}, {"atom": "Si100", "bonds_angstrom": {"S209": 2.033, "Si92": 2.315, "Si105": 2.366, "Ge93": 2.404}, "bond_angles_degrees": [86.6, 98.8, 114.1, 114.3, 115.4, 122.8], "iao_charge": 0.23, "iao_charge_in_the_clean_stack": 0.06}], "new_bonds_angstrom": {"Si100–S209": 2.03}, "largest_move_of_a_host_atom_angstrom": {"within 5 Å": 0.08, "beyond": 0.06}, "hirshfeld_spins": {"S209": 0.46, "Si105": 0.13, "Si100": 0.1, "Ge103": 0.1}, "hyperfine_couplings_MHz": [{"atom": "Si105", "isotope": "Si-29", "isotropic": -78.4, "principal_values": [-118.4, -61.0, -55.9]}, {"atom": "S209", "isotope": "S-33", "isotropic": 3.0, "principal_values": [-46.4, -45.8, 101.2]}, {"atom": "Si125", "isotope": "Si-29", "isotropic": -55.0, "principal_values": [-61.2, -51.9, -51.8]}, {"atom": "Ge103", "isotope": "Ge-73", "isotropic": -22.3, "principal_values": [-34.3, -16.8, -15.9]}], "localised_orbitals": [{"eV": 0.35, "spin": "down", "filling": 0.0, "share_on_the_near_atoms": 0.76, "largest_shares": {"S209": 0.4, "Si105": 0.12, "Si100": 0.11, "Ge103": 0.09}}], "included_correction_for_periodic_images_eV": 0.0}, {"charge": "−1", "net_spin_moment_mu_B": 0, "atoms": [{"atom": "S209", "bonds_angstrom": {"Si100": 2.015}, "iao_charge": -0.65}, {"atom": "Si100", "bonds_angstrom": {"S209": 2.015, "Si105": 2.282, "Si92": 2.323, "Ge93": 2.435}, "bond_angles_degrees": [97.4, 103.6, 106.8, 113.2, 114.2, 120.8], "iao_charge": 0.24, "iao_charge_in_the_clean_stack": 0.06}], "new_bonds_angstrom": {"Si100–S209": 2.01}, "largest_move_of_a_host_atom_angstrom": {"within 5 Å": 0.25, "beyond": 0.18}, "localised_orbitals": [{"eV": -0.17, "spin": "both", "filling": 1.0, "share_on_the_near_atoms": 0.73, "largest_shares": {"S209": 0.48}}, {"eV": 0.05, "spin": "both", "filling": 1.0, "share_on_the_near_atoms": 0.8, "largest_shares": {"S209": 0.48, "Si105": 0.1, "Si100": 0.08}}], "included_correction_for_periodic_images_eV": 0.1, "near_atoms_angstrom": {"Si100": [0.51, -0.35, -0.62], "S209": [-0.77, 0.55, 0.65], "Si105": [1.99, -1.4, 0.77], "Si92": [-0.54, -1.77, -2.13], "Ge93": [2.13, 0.95, -1.88], "O174": [2.59, -0.11, 1.64], "O200": [1.45, -2.44, 1.93], "O107": [-2.45, 2.03, -1.62], "O190": [-2.33, -2.77, 0.58], "Si99": [-1.57, -3.34, -0.74], "Si135": [2.21, 0.47, 3.1], "O172": [1.23, 1.75, 3.2], "O108": [-1.17, 3.7, -0.4], "Si83": [-1.95, -0.49, -3.48], "Si97": [-2.67, 3.06, -0.39], "Si82": [0.77, 2.37, -3.23], "O197": [-3.29, 2.33, 0.91], "O192": [-2.78, 0.94, 3.11], "Si84": [0.87, -3.06, -3.47]}}], "higher_forms_with_the_passivant": {"charge 0": {"r²SCAN": [{"eV_higher": 0.08, "net_spin_moment_mu_B": 1, "new_bonds_angstrom": {"Si100–S209": 2.09, "Si105–S209": 2.35}}]}, "charge −1": {"r²SCAN": [{"eV_higher": 0.05, "net_spin_moment_mu_B": 0, "new_bonds_angstrom": {"Si97–S209": 2.11, "Si100–S209": 2.16}, "broken_bonds_angstrom": {"Si97–Si102": 3.44}}]}}, "charges_tried_and_not_held_with_the_passivant": {"r²SCAN": {"+3": "a hole lay in the stack's own filled states, wholly or in part", "+2": "a hole lay in the stack's own filled states, wholly or in part"}}, "run_times": ["r²SCAN relaxation in our DFT code, 5 runs (207 to 208 atoms): 37 to 109 s each on 16 vCPUs (AMD EPYC).", "search of the defect's forms with the learned potential PET-MAD, 3 runs (207 to 208 atoms): 158 to 283 s each on 16 vCPUs (AMD EPYC).", "r²SCAN single point with a search for lower states in our DFT code, 4 runs (207 to 208 atoms): 87 to 319 s each on 16 vCPUs (AMD EPYC).", "r²SCAN rough single points on the proposed forms in our DFT code, 2 runs (207 to 208 atoms): 15 to 56 s each on 16 vCPUs (AMD EPYC).", "HSE06 relaxation in our DFT code, 4 runs (207 to 208 atoms): 195 to 401 s each on 16 vCPUs (AMD EPYC).", "HSE06 single point with a search for lower states in our DFT code, 4 runs (208 atoms): 30 to 37 s each on one H100.", "HSE06 single point with a search for lower states in our DFT code, 3 runs (207 atoms): 27 to 33 s each on one H200.", "HISS single point with a search for lower states in our DFT code, 4 runs (207 to 208 atoms): 46 to 58 s each on one H200.", "TASK single point with a search for lower states in our DFT code, 4 runs (207 to 208 atoms): 86 to 239 s each on 16 vCPUs (AMD EPYC).", "r²SCAN relaxation in our DFT code, 12 runs (208 atoms): 10 to 30 s each on one H100.", "relaxations with a learned potential, and not DFT, 6 runs (208 atoms): 2 to 10 s each on one shared H100.", "r²SCAN single point with a search for lower states in our DFT code, 3 runs (208 atoms): 11 to 15 s each on one H100.", "HSE06 relaxation in our DFT code, 5 runs (208 atoms): 16 to 25 s each on one H100.", "HISS single point with a search for lower states in our DFT code, 3 runs (208 atoms): 45 to 50 s each on one H100.", "TASK single point with a search for lower states in our DFT code, 3 runs (208 atoms): 11 to 13 s each on one H100."]}